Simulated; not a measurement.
{"formula": "Ti4Sb3", "space_group": "I-43d", "property": "optical response and colour of a metal", "method": {"name": "r²SCAN", "program": "dft", "known_error": "In our tests on 21 metals, its reflectance near 633 nm missed the measured one by 4 percentage points in the median, but by 19 to 28 in copper, TiN and AuAl₂, and in an earlier test by 38 in VN."}, "notes": ["The spectrum is that of independent particles, without local fields or spin–orbit coupling. The free electrons' damping isn't calculated, but taken as 0.1 eV. The transitions between bands are smeared by 0.1 eV, and their lifetimes, which would smooth peaks and dips, are left out.", "A reflectance is a flat surface's at normal incidence, and the colour is that of its mirror reflection in daylight. They and ε are means over polarisations. The film is free-standing and has that mean ε, and the sunlight is AM1.5G. The sphere is far smaller than the wavelength, and a value for a range is a mean over photon energy. The dip is the lowest clear local minimum from 390 to 750 nm, and its place is only rough.", "The lowest plasmon is taken as the first energy at which ε₁ rises through zero with an ε₂ under 2, or under 5 if that zero is sharp. The strongest peak of energy loss can lie far higher. Over 8 eV ε₁ often grazes zero, so the plasmon can be many eV wide, and another zero could have counted. Its energy hasn't been tested against measurement."], "values": {"unscreened_plasma_energy_of_free_electrons_eV": 2.38, "lowest_plasmon_eV": 17.54, "interband_onset_eV": null, "reflectance_percent": {"450 nm": 44, "550 nm": 42, "633 nm": 46, "650 nm": 46}, "permittivity_at_633_nm": {"ε1": 2.4, "ε2": 15}, "dip_in_reflectance": {"wavelength_nm": 520, "reflectance_percent": 39}, "interband_ε2": {"0.5 eV": 59, "0.75 eV": 39, "1 eV": 38, "1.25 eV": 28, "1.5 eV": 17, "2 eV": 15, "3 eV": 13, "5 eV": 9.2}, "colour_CIELAB": {"L*": 71, "a*": 6, "b*": 0, "C*": 6}, "sunlight_absorbed_by_an_opaque_piece_percent": 48, "daylight_through_a_10_nm_film_percent": 34, "absorption_of_a_small_sphere_in_water_um2_per_um3": {"400 to 700 nm": 16, "700 to 1350 nm": 6.8}, "mean_interband_ε2_from_800_to_2500_nm": 35}, "structure": {"cell": {"a": 8.19}, "sites": [["Ti", "16c", 0.082, 0.082, 0.082], ["Sb", "12a", 0.375, 0, 0.25]], "relaxed_in": "r²SCAN", "starting_structure": "a calculated one, made by putting other elements into a structure from the Materials Project or the Crystallography Open Database and relaxing it with the learned potential PET-OMat"}, "ground_state": {"method": "r²SCAN", "program": "dft", "energy_above_hull_meV_per_atom": 30, "magnetic_order": "none"}, "notes_on_the_results": {"notes": ["The mean ε₁ first rises through zero at 0.86 eV, but with an ε₂ of 36 that is too damped to count as a plasmon. The lowest zero that is sharp, or has little loss, is the plasmon at 17.54 eV.", "Up to 8 eV, the mean ε₂ of the transitions between bands has a local peak of 14 at 4.0 eV. It is already over 1 at 0.3 eV, the lowest energy that is looked at, so no onset is given. A clear window, in which it stays under 1 just above the plasmon, is looked for only where the plasmon lies under 5 eV.", "The absorption of a small sphere of it in water has no strong, clear peak between 0.5 and 5 eV, but rises to 49 μm² per μm³ by 5 eV. The sphere's plasmon needs ε₁ near −3.5 and a small ε₂."]}, "run_times": {"this_property": ["r²SCAN single point with independent-particle optics (14 atoms, 6×6×6 k-mesh, 216 bands, k·p interpolation between the k-points): 84 s on 4 vCPUs (AMD EPYC)."]}}